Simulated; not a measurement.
{"property": "core-level binding energies and their shifts (XPS)", "surface": "bare AlN(10-10)", "species": "What this step leaves on the surface.", "step": "Dissociative adsorption, on bare AlN(10-10): Hf(NMe₂)₄ dissociates at its bond to NMe₂", "equation": "Hf(NMe₂)₄ → Hf(NMe₂)₃* + NMe₂*", "notation": "A star marks what is bound to the surface. NMe₂ is dimethylamido.", "molecules": ["Hf(NMe₂)₄, tetrakis(dimethylamido)hafnium (TDMAH)"], "structure_from": "r²SCAN+rVV10 in our DFT code relaxed it, after a search with a learned potential. In that functional the step's energy is -5.69 eV, where a negative one is downhill. That doesn't show that the step occurs, and the product may have lower forms.", "series": ["Core levels after a step on several surfaces: Hf(NMe₂)₄ dissociates at its bond to NMe₂, changing the surface", "Core levels after a step on bare AlN(10-10): M(NMe₂)₄ dissociates at its bond to NMe₂, changing the central atom M", "Core levels after a step on bare AlN(10-10): HfL₄ dissociates at its bond to L, changing the ligand L"], "slab": "The slab was cut from the bulk crystal, with 4 bilayers and a bare, relaxed back. The lowest 2 are held. Here its cell has 48 Al, 52 N, Hf, 8 C and 24 H in all, on 0.93 nm², which makes 1.08 of the added species per nm².", "definition": "A binding energy is the energy that takes one electron out of that atom's core shell, with the other electrons relaxed and the nuclei held, as in the main line of an X-ray photoelectron spectrum (XPS). It counts from the clean face's vacuum level, with the substrate's own lines held where they are on the clean face, as spectra are aligned in practice. A measured spectrum counts from the sample's Fermi level, and so lies several eV lower, so it's the distances between the lines here, the substrate's included, that compare with one. A shift is this line less the other, so that a positive one is a higher binding energy. Its initial-state part is the change in the depth of the shell's Kohn–Sham level without a hole, and its final-state part is the rest, which is negative where the hole is better screened. Satellites, multiplets and vibrations are left out.", "method": "Plane-wave PAW DFT in VASP 6.6.1, in r²SCAN, HSE06 and PBEsol, all on that one structure, with a cutoff of 450 eV, real-space projectors, Gaussian smearing of 0.05 eV, the Γ point, and the Coulomb kernel cut off across the vacuum. The PAW files are Al_GW, N_GW, Hf_sv_GW, C and H. Each energy is the difference of two self-consistent total energies, with and without the hole (ΔSCF). The hole is spherical and has no spin, and the rest of the core is frozen. The runs have no spin. The electron leaves the slab. Our own classical correction turns the thin slab, with a hole in every cell, into a thick solid with one hole. It treats the hole as a charge in a layered dielectric (after Komsa and Pasquarello, Phys. Rev. Lett. 110, 095505, 2013), whose permittivity is the slab's own answer to a field in r²SCAN. With a hole the bands' fillings are held, with few or no empty bands, so VASP's warnings of too few bands and of their order are expected. The energy is minimised until a step gains under 3 meV, or for at most 16 steps (twice, if those still gain over 30), in PBEsol from the ground state's orbitals, and then in each other functional from the last one's. That aims at the state which grows out of the ground state, though where the hole pulls an empty level down, electrons can drift into it. Charges are Bader's, from critic2, and count the hole's own. They're only a rough guide to a shift, since a hole makes its atom's basin swell, and the border between two atoms of one element moves easily. So a species' gain of Bader electrons overstates what the hole draws from the slab, most of all where its atom is bonded to the surface. A bond here is a distance within about 0.4 Å of the sum of two covalent radii.", "scale": "The calculation gives only differences, so each functional is made to match one measured line of each element, which no shift depends on: Hf 4f7/2 at 14.2 eV from the Fermi level in hafnium (as given by the X-Ray Data Booklet), with HSE06 made to match r²SCAN on HfCl4 gas instead; N 1s at 405.52 eV in NH3 gas (as given by Jana and Herbert, 2023); C 1s at 290.84 eV in CH4 gas (as given by Wang and Chong, 2025); Al 2p3/2 at 72.7 eV from the Fermi level in aluminium (as given by Preobrajenski et al., 2021), with HSE06 made to match r²SCAN on AlCl3 gas instead. ", "known_errors": "Our lab check was on OH, water and small molecules on oxides, half of them on TiO₂. r²SCAN missed 14 measured shifts between two lines of one element in one sample by 0.30 eV on average, or 11% of their mean size (HSE06 by 0.31 eV and PBEsol by 0.29 eV), and by 1.1 at most, and had the right sign in 14 of the 14 of 0.2 eV or more. It missed 4 distances between lines of unlike elements by 0.34 eV on average, or 0.16% (HSE06 by 0.26 eV and PBEsol by 0.53 eV), and by 0.5 at most. That met our own marks. It had no case like this one, with such a species on this sort of substrate, so these values' errors may be larger. A transition metal's own line in a compound is less sure: r²SCAN missed 6 measured shifts of Ti, Cr, Fe and Co between gases by 0.45 eV on average, or 18% (HSE06 by 0.30 eV). The scale of Hf and Al is set in a metallic crystal, and carries over to other materials less well. On such scales r²SCAN's binding energies of gases were off from measurements by -0.1 to +0.1 eV for Sn, -1.2 to -0.3 eV for Ti, -1.1 to -0.3 eV for Cr, +0.3 to +0.4 eV for Fe and +0.2 to +0.9 eV for Co (at most 0.3%), and no other element was tested. A distance between such a line and another element's has that error too, and shifts between like compounds should be surer. On the molecules by which we chose the PAW files, r²SCAN's shifts differed on average from those of all-electron PySCF, whose whole core relaxes, by 0.04 eV for Hf (2%; 3 molecules; 0.25 eV in the final-state part alone), 0.04 eV for N (1%; 8 molecules; 0.02 eV in the final-state part alone), 0.05 eV for C (1%; 10 molecules; 0.03 eV in the final-state part alone) and 0.15 eV for Al (6%; 6 molecules; 0.09 eV in the final-state part alone). In tests on a few insulators and semiconductors, a line moved by 0.03 eV on average and 0.16 at most with the holes twice as far apart, at the same coverage (21 holes, in PBEsol); by 0.03 eV on average and 0.10 at most with a thicker slab (9 holes, in PBEsol); by 0.01 eV on average and 0.08 at most with a finer k-mesh (15 holes, in PBEsol); by 0.03 eV on average and 0.13 at most with a cutoff of 600 eV and exact projectors (9 holes, in r²SCAN). Between our thin slabs of one compound, the distance of the substrate's own lines from each other varies by up to about 0.4 eV (0.7 in SrTiO₃). No shift of a surface species from a free molecule was checked against measurements, and such a one also has the error of the face's vacuum level. The lines are for this coverage, and include the field of the species in the other cells. In three PBEsol tests outside metals, a quarter of the coverage moved a line by 0.14 to 0.37 eV, or 14 to 27% of the species' change to the vacuum level. A line also depends on its structure: bonds 0.02 Å shorter moved one molecule's Hf 4f by 0.22 eV.", "substrate": {"about": "Its own lines are of a hole on one atom near the clean slab's middle, which is only 4 Å under its outermost atoms, moved by their initial-state shifts to the mean of that element's atoms there.", "binding_energy_eV": {"Al 2p3/2": {"r²SCAN": 77.53, "HSE06": 77.4, "PBEsol": 77.48}, "N 1s": {"r²SCAN": 401.11, "HSE06": 401.12, "PBEsol": 401.35}}, "electronic_permittivity_in_the_slab's_middle_in_r²SCAN": 4.3, "change_of_the_vacuum_level_from_the_clean_face's_in_r²SCAN_eV": -1.08}, "lines": [{"line": "Hf 4f7/2", "atom": "Hf1", "which_is": "Hf in C6H18HfN3, bonded to 3 N, and to 2 N of the surface", "atoms_like_it_with_itself": 1, "bond_lengths_ang": {"N": [2.06, 2.31, 2.33], "surface N": [2.14, 2.2]}, "height_over_the_clean_face's_outermost_heavy_atom_ang": 1.7, "binding_energy_eV": {"r²SCAN": 21.12, "HSE06": 21.11, "PBEsol": 20.78}, "shifts": [{"from": "free Hf(NMe2)4's Hf bonded to 4 N", "eV": {"r²SCAN": 0.92, "HSE06": 0.92, "PBEsol": 0.87}, "initial-state_part_in_r²SCAN_eV": 2.23, "final-state_part_in_r²SCAN_eV": -1.31}], "in_r²SCAN": {"bader_charge_without_and_with_the_hole_e": [2.35, 2.28], "species'_gain_of_bader_electrons_with_the_hole": 0.46, "correction_for_the_hole's_images_already_included_eV": 3.79}}, {"line": "N 1s", "atom": "N2", "which_is": "N in C6H18HfN3, bonded to 2 C and Hf, and to Al of the surface", "atoms_like_it_with_itself": 2, "bond_lengths_ang": {"C": [1.46, 1.47], "Hf": [2.31], "surface Al": [1.93]}, "height_over_the_clean_face's_outermost_heavy_atom_ang": 1.9, "binding_energy_eV": {"r²SCAN": 403.64, "HSE06": 403.68, "PBEsol": 403.79}, "shifts": [{"from": "the substrate's own line", "eV": {"r²SCAN": 2.53, "HSE06": 2.56, "PBEsol": 2.43}, "initial-state_part_in_r²SCAN_eV": 2.08, "final-state_part_in_r²SCAN_eV": 0.45}, {"from": "free Hf(NMe2)4's N bonded to 2 C and Hf", "eV": {"r²SCAN": 0.68, "HSE06": 0.68, "PBEsol": 0.66}, "initial-state_part_in_r²SCAN_eV": 1.73, "final-state_part_in_r²SCAN_eV": -1.05}], "in_r²SCAN": {"bader_charge_without_and_with_the_hole_e": [-1.45, -1.29], "species'_gain_of_bader_electrons_with_the_hole": 0.2, "range_of_the_like_atoms'_initial-state_shifts_from_this_one_eV": [0.0, 0.08], "correction_for_the_hole's_images_already_included_eV": 3.79}}, {"line": "C 1s", "atom": "C3", "which_is": "C in C2H6N, bonded to 3 H and N", "atoms_like_it_with_itself": 1, "bond_lengths_ang": {"H": [1.08, 1.1, 1.1], "N": [1.47]}, "height_over_the_clean_face's_outermost_heavy_atom_ang": 2.6, "binding_energy_eV": {"r²SCAN": 289.97, "HSE06": 289.94, "PBEsol": 289.97}, "shifts": [{"from": "free Hf(NMe2)4's C bonded to 3 H and N (the mean of 8 such atoms, at 290.92 eV in r²SCAN, which lie from 290.85 to 290.98)", "eV": {"r²SCAN": -0.95, "HSE06": -1.0, "PBEsol": -0.93}, "initial-state_part_in_r²SCAN_eV": 0.27, "final-state_part_in_r²SCAN_eV": -1.22}], "in_r²SCAN": {"bader_charge_without_and_with_the_hole_e": [0.34, -0.79], "species'_gain_of_bader_electrons_with_the_hole": 0.17, "correction_for_the_hole's_images_already_included_eV": 3.84}}, {"line": "C 1s", "atom": "C4", "which_is": "C in C2H6N, bonded to 3 H and N", "atoms_like_it_with_itself": 1, "bond_lengths_ang": {"H": [1.09, 1.1, 1.14], "N": [1.44]}, "height_over_the_clean_face's_outermost_heavy_atom_ang": 2.3, "binding_energy_eV": {"r²SCAN": 290.45, "HSE06": 290.45, "PBEsol": 290.4}, "shifts": [{"from": "free Hf(NMe2)4's C bonded to 3 H and N (the mean of 8 such atoms, at 290.92 eV in r²SCAN, which lie from 290.85 to 290.98)", "eV": {"r²SCAN": -0.47, "HSE06": -0.49, "PBEsol": -0.49}, "initial-state_part_in_r²SCAN_eV": 0.98, "final-state_part_in_r²SCAN_eV": -1.45}], "in_r²SCAN": {"bader_charge_without_and_with_the_hole_e": [0.37, -0.76], "species'_gain_of_bader_electrons_with_the_hole": 0.16, "correction_for_the_hole's_images_already_included_eV": 3.79}}, {"line": "N 1s", "atom": "N5", "which_is": "N in C2H6N, bonded to 2 C, and to Al of the surface", "atoms_like_it_with_itself": 1, "bond_lengths_ang": {"C": [1.44, 1.47], "surface Al": [1.89]}, "height_over_the_clean_face's_outermost_heavy_atom_ang": 1.9, "binding_energy_eV": {"r²SCAN": 402.75, "HSE06": 402.72, "PBEsol": 402.91}, "shifts": [{"from": "the substrate's own line", "eV": {"r²SCAN": 1.64, "HSE06": 1.6, "PBEsol": 1.56}, "initial-state_part_in_r²SCAN_eV": 1.21, "final-state_part_in_r²SCAN_eV": 0.43}, {"from": "free Hf(NMe2)4's N bonded to 2 C and Hf", "eV": {"r²SCAN": -0.21, "HSE06": -0.29, "PBEsol": -0.22}, "initial-state_part_in_r²SCAN_eV": 0.86, "final-state_part_in_r²SCAN_eV": -1.07}], "in_r²SCAN": {"bader_charge_without_and_with_the_hole_e": [-1.44, -1.28], "species'_gain_of_bader_electrons_with_the_hole": 0.19, "correction_for_the_hole's_images_already_included_eV": 3.77}}, {"line": "N 1s", "atom": "N6", "which_is": "N in C6H18HfN3, bonded to 2 C and Hf", "atoms_like_it_with_itself": 1, "bond_lengths_ang": {"C": [1.44, 1.45], "Hf": [2.06]}, "height_over_the_clean_face's_outermost_heavy_atom_ang": 3.8, "binding_energy_eV": {"r²SCAN": 402.97, "HSE06": 402.98, "PBEsol": 403.15}, "shifts": [{"from": "the substrate's own line", "eV": {"r²SCAN": 1.86, "HSE06": 1.86, "PBEsol": 1.79}, "initial-state_part_in_r²SCAN_eV": 1.45, "final-state_part_in_r²SCAN_eV": 0.41}, {"from": "free Hf(NMe2)4's N bonded to 2 C and Hf", "eV": {"r²SCAN": 0.01, "HSE06": -0.02, "PBEsol": 0.02}, "initial-state_part_in_r²SCAN_eV": 1.11, "final-state_part_in_r²SCAN_eV": -1.1}], "in_r²SCAN": {"bader_charge_without_and_with_the_hole_e": [-1.28, -1.2], "species'_gain_of_bader_electrons_with_the_hole": 0.27, "correction_for_the_hole's_images_already_included_eV": 4.03}}, {"line": "C 1s", "atom": "C7", "which_is": "C in C6H18HfN3, bonded to 3 H and N", "atoms_like_it_with_itself": 1, "bond_lengths_ang": {"H": [1.08, 1.1, 1.1], "N": [1.46]}, "height_over_the_clean_face's_outermost_heavy_atom_ang": 2.7, "binding_energy_eV": {"r²SCAN": 290.33, "HSE06": 290.32, "PBEsol": 290.29}, "shifts": [{"from": "free Hf(NMe2)4's C bonded to 3 H and N (the mean of 8 such atoms, at 290.92 eV in r²SCAN, which lie from 290.85 to 290.98)", "eV": {"r²SCAN": -0.58, "HSE06": -0.62, "PBEsol": -0.6}, "initial-state_part_in_r²SCAN_eV": 0.61, "final-state_part_in_r²SCAN_eV": -1.19}], "in_r²SCAN": {"bader_charge_without_and_with_the_hole_e": [0.34, -0.79], "species'_gain_of_bader_electrons_with_the_hole": 0.18, "correction_for_the_hole's_images_already_included_eV": 3.86}}, {"line": "C 1s", "atom": "C8", "which_is": "C in C6H18HfN3, bonded to 3 H and N", "atoms_like_it_with_itself": 5, "bond_lengths_ang": {"H": [1.09, 1.1, 1.1], "N": [1.48]}, "height_over_the_clean_face's_outermost_heavy_atom_ang": 2.5, "binding_energy_eV": {"r²SCAN": 290.85, "HSE06": 290.85, "PBEsol": 290.77}, "shifts": [{"from": "free Hf(NMe2)4's C bonded to 3 H and N (the mean of 8 such atoms, at 290.92 eV in r²SCAN, which lie from 290.85 to 290.98)", "eV": {"r²SCAN": -0.07, "HSE06": -0.09, "PBEsol": -0.12}, "initial-state_part_in_r²SCAN_eV": 1.23, "final-state_part_in_r²SCAN_eV": -1.3}], "in_r²SCAN": {"bader_charge_without_and_with_the_hole_e": [0.27, -0.81], "species'_gain_of_bader_electrons_with_the_hole": 0.17, "range_of_the_like_atoms'_initial-state_shifts_from_this_one_eV": [-0.12, 0.07], "correction_for_the_hole's_images_already_included_eV": 3.84}}, {"line": "Al 2p3/2", "atom": "Al9", "which_is": "surface Al bonded to 3 N, and to N of the species", "atoms_like_it_with_itself": 3, "bond_lengths_ang": {"N": [1.85, 1.86, 1.9], "species N": [1.93]}, "height_over_the_clean_face's_outermost_heavy_atom_ang": 0.0, "binding_energy_eV": {"r²SCAN": 77.95, "HSE06": 77.86, "PBEsol": 77.84}, "shifts": [{"from": "the substrate's own line", "eV": {"r²SCAN": 0.42, "HSE06": 0.45, "PBEsol": 0.36}, "initial-state_part_in_r²SCAN_eV": 0.39, "final-state_part_in_r²SCAN_eV": 0.03}], "in_r²SCAN": {"bader_charge_without_and_with_the_hole_e": [2.4, 2.68], "range_of_the_like_atoms'_initial-state_shifts_from_this_one_eV": [-0.32, 0.05], "correction_for_the_hole's_images_already_included_eV": 3.63}}, {"line": "N 1s", "atom": "N10", "which_is": "surface N bonded to 3 Al, and to Hf of the species", "atoms_like_it_with_itself": 1, "bond_lengths_ang": {"Al": [1.88, 1.89, 1.9], "species Hf": [2.14]}, "height_over_the_clean_face's_outermost_heavy_atom_ang": 0.0, "binding_energy_eV": {"r²SCAN": 400.9, "HSE06": 400.95, "PBEsol": 401.15}, "shifts": [{"from": "the substrate's own line", "eV": {"r²SCAN": -0.21, "HSE06": -0.17, "PBEsol": -0.21}, "initial-state_part_in_r²SCAN_eV": -0.08, "final-state_part_in_r²SCAN_eV": -0.13}], "in_r²SCAN": {"bader_charge_without_and_with_the_hole_e": [-2.19, -1.66], "correction_for_the_hole's_images_already_included_eV": 3.64}}, {"line": "N 1s", "atom": "N11", "which_is": "surface N bonded to 3 Al, and to Hf of the species", "atoms_like_it_with_itself": 1, "bond_lengths_ang": {"Al": [1.91, 1.97, 1.98], "species Hf": [2.2]}, "height_over_the_clean_face's_outermost_heavy_atom_ang": 0.2, "binding_energy_eV": {"r²SCAN": 401.3, "HSE06": 401.37, "PBEsol": 401.53}, "shifts": [{"from": "the substrate's own line", "eV": {"r²SCAN": 0.2, "HSE06": 0.25, "PBEsol": 0.17}, "initial-state_part_in_r²SCAN_eV": 0.51, "final-state_part_in_r²SCAN_eV": -0.31}], "in_r²SCAN": {"bader_charge_without_and_with_the_hole_e": [-2.21, -1.68], "correction_for_the_hole's_images_already_included_eV": 3.64}}], "agreement_of_the_functionals": {"shifts_whose_sign_they_agree_on": 12, "shifts_whose_sign_they_disagree_on": 0, "other_shifts_within_0.1_eV_of_zero_in_one_or_more": 2, "their_mean_span": "0.06 eV, or 8% of the shifts' mean size"}, "clean_face's_top_atoms'_binding_energies_in_r²SCAN_eV": ["N bonded to 3 Al, 0.0 Å deep: 400.17", "Al bonded to 3 N, 0.2 Å deep: 78.31", "Al bonded to 4 N, 0.8 Å deep: 77.14", "N bonded to 4 Al, 0.8 Å deep: 401.69"], "structure": {"about": "In Å, with z along the outward normal. The atoms with lines are numbered, and the rest of the species and the slab's nearest atoms follow.", "cell_ang": [[10.556, 0.0, 0.0], [-4.685, 8.773, 0.0], [0.0, 0.0, 25.0]], "atoms": ["Hf1 0.00 0.00 0.00", "N2 2.05 -1.05 0.21", "C3 -0.23 -4.18 0.91", "C4 -2.19 -3.01 0.60", "N5 -0.79 -3.01 0.23", "N6 -0.26 0.02 2.04", "C7 2.23 -2.27 1.00", "C8 0.89 2.88 0.81", "Al9 2.12 -1.09 -1.72", "N10 1.16 0.54 -1.72", "N11 -1.38 -0.79 -1.52", "C 3.00 -0.05 0.74", "H 2.86 0.09 1.81", "H 4.03 -0.42 0.61", "H 2.92 0.91 0.23", "H 1.75 -2.19 1.98", "H 3.30 -2.47 1.13", "H 1.82 -3.12 0.46", "H -2.34 -3.11 1.68", "H -2.75 -2.16 0.22", "H -2.72 -3.94 0.20", "H 0.71 -4.50 0.48", "H -0.90 -5.05 0.80", "H -0.11 -3.99 1.99", "C 0.41 0.25 3.29", "C -1.65 -0.31 2.26", "H 1.45 0.53 3.14", "H 0.39 -0.64 3.94", "H -0.07 1.06 3.87", "H -2.19 -0.46 1.31", "H -1.78 -1.24 2.84", "H -2.19 0.49 2.80", "C -1.47 2.65 0.82", "N -0.24 2.32 0.06", "H -2.34 2.11 0.43", "H -1.36 2.38 1.87", "H -1.70 3.72 0.73", "H 1.83 2.69 0.29", "H 0.78 3.97 0.93", "H 0.96 2.45 1.82", "N 3.76 -0.90 -2.56", "N 1.01 -2.36 -2.51", "Al -0.44 0.38 -2.70", "Al 2.31 1.82 -2.50", "Al -0.63 -2.61 -1.61", "Al -3.11 -1.11 -2.44", "Al -0.31 3.29 -1.69", "Al -3.44 -3.91 -1.88", "N -3.87 3.50 -1.77", "N -4.24 -2.33 -1.71", "N 3.95 2.01 -1.72", "Al -3.04 1.98 -2.01", "N -1.11 4.92 -1.71", "Al 4.80 0.47 -1.95", "N -1.73 -3.79 -2.56", "N -1.33 2.02 -2.64", "N -4.47 -5.30 -2.51", "Al -2.74 4.75 -2.50", "Al -0.03 6.17 -2.47", "Al 3.46 -0.37 -4.38", "Al 0.74 -1.86 -4.35", "N 2.57 1.30 -4.34", "N -0.14 -0.18 -4.42", "N -4.03 0.55 -2.56"]}, "run_times": ["the ground state of a slab in VASP, in PBEsol and then r²SCAN and then HSE06, with its answer to a field (133 atoms): 1,167 s on 16 vCPUs (AMD EPYC).", "a core hole of a slab in VASP, in PBEsol and then r²SCAN and then HSE06, 11 runs (133 atoms): 461 to 823 s each on 16 vCPUs (AMD EPYC)."]}